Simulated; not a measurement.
{"formula": "Ba2Au4Ge3As", "space_group": "P-4m2", "property": "orbital make-up of the electronic states", "method": {"name": "r²SCAN, with Löwdin's projections of the states", "program": "our DFT code", "known_error": "In our tests on 61 crystals, our DFT code and VASP agreed within 0.05 eV on a centre and 1 point on a share nine times in ten, but another choice of orbitals often changes a share by 10 to 60% of itself, and typically moves a centre by 0.1 eV, or by 0.3 for an early metal's d and 0.7 for a metal's p."}, "notes": ["Our DFT code projects the states on free atoms' orbitals, made orthogonal by Löwdin's method, and our own script averages over energy, so counts and shares are approximate.", "A shell's centre is the mean energy of the middle 80% of its filled states, over all its element's atoms, and its marks are the means around their 10% and 90% points. Its count includes its share of the bonds, so a formally empty shell has one too.", "Energies are from the Fermi level, and states are counted down to −12 eV, or −17 for Ba 5p, Ge 4s, Ge 4p, As 4s and As 4p. A shell may have gaps between its marks, so its centre is a mean and needn't be a level. Weight in a distant band can pull a mark far out, and the centre too.", "Densities of states are of both spins, and are converged to about 5%, except beside narrow peaks and in dips. Those at the Fermi level are averaged over about 0.1 eV, so beside a steep edge they take in its tail.", "The rest of the states lies in shells that aren't named, such as most elements' outer s, or in no orbital, as between the atoms. Most metals' empty p shells aren't projected on, so their neighbours' counts and shares take in part of that weight.", "The empty d shell of Ba is projected on for the shares, and not for the counts.", "The d shell of Ba is wide enough to take in part of the neighbours' states, so its weight at the Fermi level can be too high.", "These states are calculated without spin–orbit coupling, which would split Au 5d and Ba 5p."], "values": {"filled_shells": {"Ba 5p": {"electrons_per_atom": 6.0, "centre_eV": -13.44, "lower_mark_eV": -13.7, "upper_mark_eV": -12.3}, "Au 5d": {"electrons_per_atom": 9.6, "centre_eV": -4.87, "lower_mark_eV": -5.9, "upper_mark_eV": -3.3}, "Ge 4s": {"electrons_per_atom": 1.7, "centre_eV": -8.35, "lower_mark_eV": -10.0, "upper_mark_eV": -2.4}, "Ge 4p": {"electrons_per_atom": 3.2, "centre_eV": -2.95, "lower_mark_eV": -6.4, "upper_mark_eV": -0.4}, "As 4s": {"electrons_per_atom": 1.9, "centre_eV": -10.85, "lower_mark_eV": -12.7, "upper_mark_eV": -3.6}, "As 4p": {"electrons_per_atom": 3.8, "centre_eV": -3.41, "lower_mark_eV": -6.8, "upper_mark_eV": -0.8}}, "states_at_the_fermi_level_per_eV_per_atom": 0.44, "mean_states_per_eV_per_atom_in_ranges_from_the_fermi_level": {"−1.5 to 0 eV": 0.46, "−0.3 to 0 eV": 0.45, "0 to 0.3 eV": 0.4, "0 to 1.5 eV": 0.32}, "shares_at_the_fermi_level_percent": {"Ge 4p": 43, "Ba 5d": 20, "Au 5d": 13, "As 4p": 10, "Ge 4s": 3, "As 4s": 1, "the rest": 10}, "states_at_the_fermi_level_per_eV_per_atom_of_its_element": {"Ba 5d": 0.45, "Au 5d": 0.15, "Ge 4s": 0.045, "Ge 4p": 0.63, "As 4s": 0.051, "As 4p": 0.43}}, "structure": {"cell": {"a": 4.676, "c": 10.477}, "sites": [["Ba", "2g", 0, 0.5, 0.2505], ["Au", "1a", 0, 0, 0], ["Au", "1b", 0.5, 0.5, 0], ["Au", "2g", 0, 0.5, 0.6249], ["Ge", "1c", 0.5, 0.5, 0.5], ["Ge", "2g", 0, 0.5, 0.875], ["As", "1d", 0, 0, 0.5]], "relaxed_in": "r²SCAN", "starting_structure": "a calculated one from the Alexandria database"}, "ground_state": {"method": "r²SCAN", "program": "our DFT code", "energy_above_hull_meV_per_atom": 71, "magnetic_order": "none"}, "notes_on_the_results": {"notes": ["Within 1.5 eV of the Fermi level the density of states, per eV and atom and averaged over about 0.1 eV, is highest (0.56) at −0.55 eV. It stays above half of that from −2.93 to +1.08 eV, which reaches beyond those 1.5 eV. Within 1.5 eV of the Fermi level it is lowest (0.22) at the upper end of that range."]}, "run_times": {"this_property": ["Our DFT code, r²SCAN single point with density of states, 2 runs (10 atoms, 256 k-points, 1,372-point k-mesh for the density of states): 59 to 82 s each on 16 vCPUs (Intel Xeon).", "Of these, the runs added for the analysis of the shells (methods run: r²SCAN) used 22 vCPU-minutes.", "Of these, the runs added for the analysis of the Fermi level (methods run: r²SCAN) used 16 vCPU-minutes.", "A calculation may also rest on runs that weren't added for it."]}}